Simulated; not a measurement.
{"formula": "Mg2SiO4", "space_group": "P-3m1", "property": "electric field gradients and quadrupole couplings", "method": {"name": "r²SCAN", "program": "dft", "known_error": "In our tests on 74 crystals, 83 quadrupole couplings of various elements lay typically 10% from the measured ones, and within 25% four times in five, though small ones can be far off."}, "notes": ["The gradients are for atoms at rest. Vzz is the tensor's principal value of largest size. A coupling is the size of eQVzz/h, for the isotope's tabulated quadrupole moment Q (Stone, IAEA, INDC(NDS)-0833, 2021). A site's number counts its element's sites in the structure's order.", "The remaining notes are on the crystal's structure and ground state.", "A real form can lie above another if it is made at high pressure or temperature. DFT can also misrank two forms, as r²SCAN puts rutile above anatase, and hcp Co above bcc.", "The gap in r²SCAN is typically 20 to 30% too narrow, by our tests."], "structure": {"cell": {"a": 5.939, "c": 4.777}, "sites": [["Mg", "1a", 0, 0, 0], ["Mg", "3f", 0.5, 0, 0.5], ["Si", "2d", "1/3", "2/3", 0.073], ["O", "2d", "1/3", "2/3", 0.735], ["O", "6i", 0.1884, 0.8116, 0.2233]], "relaxed_in": "r²SCAN", "starting_structure": "a calculated one from the Materials Project"}, "values": {"sites": {"Mg1": {"Vzz_1e21_V_per_m2": 1.31, "asymmetry": 0.0, "Vzz_axis": "along c", "isotope": "25Mg", "quadrupole_coupling_size_MHz": 6.32, "highest_NQR_line_MHz": 1.9}, "Mg2": {"Vzz_1e21_V_per_m2": 0.81, "asymmetry": 0.7, "Vzz_axis": "at right angles to c", "isotope": "25Mg", "quadrupole_coupling_size_MHz": 3.9, "highest_NQR_line_MHz": 1.09}, "Si": {"Vzz_1e21_V_per_m2": -1.99, "asymmetry": 0.0}, "O1": {"Vzz_1e21_V_per_m2": 5.7, "asymmetry": 0.0, "isotope": "17O", "quadrupole_coupling_size_MHz": 3.53, "highest_NQR_line_MHz": 1.06}, "O2": {"Vzz_1e21_V_per_m2": 4.94, "asymmetry": 0.4, "isotope": "17O", "quadrupole_coupling_size_MHz": 3.06, "highest_NQR_line_MHz": 0.89}}}, "ground_state": {"method": "r²SCAN", "program": "dft", "energy_above_hull_meV_per_atom": 66, "magnetic_order": "none"}, "notes_on_the_results": {"notes": ["The remaining notes are on the crystal's structure and ground state.", "The crystal lies 66 meV per atom above another structure of this formula, a measured one (COD 9014297) in space group Pnma."]}, "run_times": {"this_property": ["r²SCAN single point with electric field gradients (14 atoms, 384 k-points): 12 s on 4 vCPUs (AMD EPYC)."]}}